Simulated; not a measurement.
{"formula": "CaBi2B4O10", "space_group": "P-1", "property": "electronic permittivity and Born charges", "method": {"name": "HSE06 perturbation theory, with the ions held, on the structure from r²SCAN", "program": "dft", "known_error": "In our tests of HSE06 on 19 crystals without moments, the electronic permittivity was typically 2% from the measured one, and at worst 35% too low."}, "notes": ["The indices and the reflectance, at normal incidence, hold well below the gap and above the vibrations, and the polarisability is by Clausius and Mossotti's relation. A single permittivity is a mean over directions, and the single index and the reflectance follow from the mean electronic permittivity. The principal indices are listed lowest first, and the birefringence is their spread.", "Tensors have x along a and y in the plane of a and b, and a Born tensor is that of the atom at its site's listed position, with a row for each direction of the field. An element's sites are numbered in the structure's order.", "The structure's stability wasn't tested in HSE06.", "The values leave out spin–orbit coupling.", "The remaining notes are on the crystal's structure and ground state.", "With spin–orbit coupling a gap in r²SCAN is usually too narrow, so it needn't be nearer the real one than the gap without."], "values": {"electronic_permittivity": 3.52, "refractive_index": 1.88, "principal_refractive_indices": [1.831, 1.884, 1.914], "birefringence": 0.083, "reflectance_below_the_gap": 0.093, "electronic_polarisability_Å3_per_formula_unit": 22.0, "electronic_permittivity_tensor": [[3.65, 0.04, -0.02], [0.04, 3.36, 0], [-0.02, 0, 3.55]], "born_charges_e": [{"site": "Ca", "mean": 2.53, "tensor": [[2.58, 0.16, -0.1], [0.11, 2.29, -0.05], [0.07, -0.01, 2.71]]}, {"site": "Bi1", "mean": 3.82, "tensor": [[3.97, -0.38, 0], [-0.29, 3.85, 0.43], [0, 0.22, 3.63]]}, {"site": "Bi2", "mean": 4.41, "tensor": [[5.3, 0.11, 0.11], [0.12, 4.0, -0.66], [0.18, -0.4, 3.93]]}, {"site": "B1", "mean": 2.21, "tensor": [[1.58, 0.32, -1.25], [0.12, 3.12, 0.48], [-1.03, -0.1, 1.92]]}, {"site": "B2", "mean": 2.65, "tensor": [[2.47, -0.41, 0.5], [0.08, 2.27, 0.23], [0.26, 0.04, 3.23]]}, {"site": "B3", "mean": 2.24, "tensor": [[2.87, 0.59, -0.09], [0.34, 0.79, -0.14], [-0.31, -0.08, 3.06]]}, {"site": "B4", "mean": 2.2, "tensor": [[2.17, 0.36, 0.03], [0.28, 0.84, 0.26], [-0.53, 0.23, 3.58]]}, {"site": "O1", "mean": -2.15, "tensor": [[-2.85, -0.3, -0.47], [-0.4, -1.93, 0.16], [-0.4, 0.17, -1.65]]}, {"site": "O2", "mean": -2.17, "tensor": [[-2.25, 0.39, -0.16], [0.11, -2.8, -0.35], [-0.18, -0.2, -1.44]]}, {"site": "O3", "mean": -1.95, "tensor": [[-1.65, 0.3, 0.51], [0.61, -2.27, -0.82], [0.37, -0.51, -1.93]]}, {"site": "O4", "mean": -1.97, "tensor": [[-2.3, -0.25, 0.4], [-0.25, -1.27, -0.09], [0.32, -0.3, -2.34]]}, {"site": "O5", "mean": -1.82, "tensor": [[-1.38, -0.08, -0.32], [-0.14, -0.93, -0.26], [-0.17, -0.18, -3.15]]}, {"site": "O6", "mean": -1.94, "tensor": [[-1.97, -0.39, 0.82], [-0.19, -1.75, -0.23], [0.8, 0.22, -2.12]]}, {"site": "O7", "mean": -2.39, "tensor": [[-2.46, 0.53, 0.14], [0.48, -2.66, 1.14], [0.22, 1.14, -2.04]]}, {"site": "O8", "mean": -1.72, "tensor": [[-2.08, -0.39, 0.54], [-0.29, -0.67, 0.16], [0.82, 0.14, -2.41]]}, {"site": "O9", "mean": -2.03, "tensor": [[-1.58, -0.37, -0.15], [-0.32, -1.69, -0.42], [0.02, -0.51, -2.81]]}, {"site": "O10", "mean": -1.92, "tensor": [[-2.42, -0.19, -0.52], [-0.36, -1.18, 0.18], [-0.48, 0.15, -2.17]]}]}, "structure": {"cell": {"a": 6.651, "b": 6.867, "c": 9.566, "alpha": 93.68, "beta": 108.69, "gamma": 100.78}, "sites": [["Ca", "2i", 0.0331, 0.3754, 0.1727], ["Bi", "2i", 0.2613, 0.8694, 0.3286], ["Bi", "2i", 0.3059, 0.4689, 0.6002], ["B", "2i", 0.1473, 0.8826, 0.6331], ["B", "2i", 0.204, 0.1786, 0.8309], ["B", "2i", 0.3891, 0.6998, 0.0627], ["B", "2i", 0.4063, 0.2561, 0.1055], ["O", "2i", 0.0652, 0.3056, 0.7518], ["O", "2i", 0.0728, 0.6775, 0.6074], ["O", "2i", 0.1112, 0.9684, 0.7577], ["O", "2i", 0.1967, 0.6522, 0.0814], ["O", "2i", 0.2181, 0.1856, 0.989], ["O", "2i", 0.2453, 0.988, 0.5479], ["O", "2i", 0.3524, 0.6112, 0.4114], ["O", "2i", 0.3945, 0.6946, 0.918], ["O", "2i", 0.4044, 0.2911, 0.2456], ["O", "2i", 0.4214, 0.2443, 0.8199]], "relaxed_in": "r²SCAN", "starting_structure": "a guess, made by putting other elements into another crystal's structure, and relaxing or resizing it with learned potentials"}, "ground_state": {"method": "r²SCAN", "program": "dft", "energy_above_hull_meV_per_atom": 0, "magnetic_order": "none"}, "notes_on_the_results": {"notes": ["The remaining notes are on the crystal's structure and ground state.", "Without spin–orbit coupling, a wide gap in r²SCAN of an oxide of Bi is typically within about 10% of the measured edge of absorption."]}, "run_times": {"this_property": ["HSE06 single point (34 atoms, 12 k-points): 12 s on 16 vCPUs (AMD EPYC).", "HSE06 DFPT permittivity and Born charges with their ground state (34 atoms, 12 k-points, further k-points of its own for the field's response): 4.5 min on 16 vCPUs (Intel Xeon).", "Together these used 74 vCPU-minutes."]}}